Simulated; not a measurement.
{"formula": "Sr8CuGa2", "space_group": "C2/m", "property": "plasma frequency and Fermi velocity", "method": {"name": "r²SCAN", "program": "The DFT code and BoltzTraP2 26.3.1", "known_error": "In our tests on 28 metals, its plasma frequencies missed the measured ones by 13% in the median and were mostly too high, most of all in the magnets Fe and FeSn, at 1.7 and 2.6 times the measured."}, "notes": ["BoltzTraP2 interpolated the bands from 403 irreducible k-points. The sums over the Fermi surface are at 300 K, without spin–orbit coupling. The plasma frequency is Drude's, unscreened. All electrons are taken to have one mean free path λ, which isn't calculated. Correlations that make electrons heavier are left out.", "These are the figures of the magnetic order that is given, and can change much with that order."], "caution": "The crystal's structure or ground state is in some doubt; see the notes after the results.", "structure": {"cell": {"a": 20.331, "b": 5.54, "c": 7.784, "beta": 106.71}, "sites": [["Sr", "4i", 0.0952, 0, 0.442], ["Sr", "4i", 0.167, 0, 0.964], ["Sr", "4i", 0.2909, 0, 0.6802], ["Sr", "4i", 0.4646, 0, 0.2004], ["Cu", "2a", 0, 0, 0], ["Ga", "4i", 0.3148, 0, 0.2881]], "relaxed_in": "r²SCAN", "starting_structure": "a calculated one from the Alexandria database"}, "values": {"plasma_frequency_eV": 1.29, "rms_fermi_velocity_1e5_m_per_s": 1.94, "resistivity_times_mean_free_path_1e-16_ohm_m2": 63.4, "lowest_plasma_frequency_eV": 1.11, "highest_plasma_frequency_eV": 1.47, "resistivity_times_mean_free_path_along_best_axis_1e-16_ohm_m2": 54.6, "resistivity_times_mean_free_path_along_worst_axis_1e-16_ohm_m2": 81.2}, "ground_state": {"method": "r²SCAN", "program": "dft", "energy_above_hull_meV_per_atom": 63, "magnetic_order": "antiferromagnetic"}, "notes_on_the_results": {"notes": ["The plasma frequency is 1.47 eV along b, 1.28 at 2° from the normal to the bc plane and 1.11 at 2° from c, with a root mean square of 1.29. On their own k-mesh, these sums have 0.65 states per eV and atom at the Fermi level.", "The resistivity times λ is 54.6 × 10⁻¹⁶ Ω m² along b, 60.0 at 8° from the normal to the bc plane and 81.2 at 8° from c, with a harmonic mean of 63.4.", "The remaining notes are on the crystal's structure and ground state.", "Only some starts reach its moments, and DFT often gives such a metal moments that the real one lacks, so this one's may not be real."]}, "run_times": {"this_property": ["r²SCAN single point with band energies, 5 runs (11 atoms, 243 k-points, spin-polarised): from 1.9 min (bands at 164 k-points) to 2.8 min (bands at 320 k-points) on 16 vCPUs (AMD EPYC), summing to 12 min.", "BoltzTraP2, band interpolation and Boltzmann transport, 3 runs (11 atoms, 16 bands): from 3 s (58 irreducible k-points) to 4 s (403 irreducible k-points) on 4 vCPUs (AMD EPYC), summing to 11 s.", "Together these used 3.2 vCPU-hours."]}}